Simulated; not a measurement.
{"formula": "Na2PbO2", "space_group": "Pbcn", "property": "band gap under pressure", "method": {"name": "r²SCAN, from cells of slightly less and more volume with the shape and atoms relaxed, at 0 K", "program": "dft", "known_error": "In our tests of r²SCAN on nine mostly stiff crystals without moments, the gap's dE/d ln V was on average 1.0 eV from the measured one and its dE/dP 7 meV per GPa, though a soft crystal's error per GPa can be many times that."}, "notes": ["The slopes leave out spin–orbit coupling, which can change them.", "The remaining notes are on the crystal's structure and ground state.", "The gap in r²SCAN is typically 20 to 30% too narrow, by our tests."], "caution": "Some of these results are doubtful; see the notes after them.", "structure": {"cell": {"a": 16.845, "b": 6.886, "c": 5.947}, "sites": [["Na", "4c", 0, 0.1217, 0.25], ["Na", "4c", 0, 0.6275, 0.25], ["Na", "8d", 0.1351, 0.3724, 0.083], ["Pb", "8d", 0.1622, 0.1359, 0.5673], ["O", "8d", 0.0857, 0.3535, 0.4358], ["O", "8d", 0.0965, 0.1021, 0.8898]], "relaxed_in": "r²SCAN", "starting_structure": "a calculated one from the Materials Project"}, "values": {"gap_slope_with_pressure_meV_per_GPa": null, "gap_slope_with_log_volume_eV": null, "least_direct_gap_slope_with_log_volume_eV": -0.06, "hydrostatic_bulk_modulus_GPa": 31.2}, "ground_state": {"method": "r²SCAN", "program": "dft", "energy_above_hull_meV_per_atom": 0, "band_gap_eV": 2.83, "band_gap_with_spin_orbit_eV": 2.82, "magnetic_order": "none"}, "notes_on_the_results": {"notes": ["With 2% less and more volume (steps of 0.02 in ln V), and the shape and atoms relaxed, the pressure changes by +0.68 and −0.57 GPa, which is a bulk modulus of 31.2 GPa. Each 1% of volume changes a by 0.58%, b by 0.21% and c by 0.20%.", "The r²SCAN gap changes by −29 meV when squeezed and by +7 meV when stretched. Those make no single slope, as the bottom of the conduction bands moves to another k-point when stretched. The squeezed side alone gives a dE/d ln V of 1.45 eV and the stretched side 0.37, and neither counts as a result.", "The least direct gap changes by +1 meV when squeezed and by −1 meV when stretched, so its dE/d ln V is −0.06 eV and its dE/dP is 2.0 meV per GPa.", "A slope of under 1 eV in the volume is within the method's error, so even its sign is unsure.", "The remaining notes are on the crystal's structure and ground state.", "Learned potentials relaxed some other structures of this formula and put them higher, and DFT didn't calculate them, so one may still be lower."]}, "run_times": {"this_property": ["r²SCAN relaxation in a fixed cell, 6 runs (40 atoms, 60 k-points): from 26 s (1 step) to 97 s (5 steps) on 16 vCPUs, summing to 5.0 min.", "r²SCAN single point with band energies, 3 runs (40 atoms, 18 k-points): from 14 s (bands at 27 k-points) to 20 s (bands at 28 k-points) on 16 vCPUs, summing to 50 s.", "Together these used 93 vCPU-minutes."]}}